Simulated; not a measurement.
{"subject": "Segregation of Ni to the coincidence interface of Rh(111) with Ti-terminated TiN(111)", "series": ["Guests at the coincidence interface of Rh(111) with Ti-terminated TiN(111), in which the guest changes", "Ni at the interfaces of Rh (fcc), in which the other material or the faces that meet changes"], "method": "Plane-wave PAW r²SCAN, at a cutoff of 510 eV, with no spin–orbit coupling, zero-point energy or entropy. The periodic cell has 187 sites and one guest for every 1.00 nm² of the interface, 10.7 Å from its images. Its size is fixed, and its second interface, whose atoms are held, is 13.2 Å away across the Rh. The learned potential PET-MAD proposed forms at the interface from 27 starts. r²SCAN relaxed 7 of those forms, mostly the likeliest to be lowest. The perfect crystal, in a cell of 108 sites, was searched likewise. The starts had the guest both on sites and in holes, and an atom that it replaces goes to the perfect crystal. A guest beside a vacancy wasn't tried, and a large one may lie lower there. Nor was it tried on the sites of the TiN or inside that, where it may lie lower. Relaxations ran to 0.015 eV/Å, looser than the program's default, on 4 k-points with a Gaussian smearing of 0.25 eV. Each energy is a single point on 25 k-points, at a smearing of 0.15 eV, with a search for lower electronic states, extrapolated to no smearing. In those the program solves a few k-points and interpolates to the rest, which isn't its default, and the search's trials take a coarser mesh. The other cells' meshes are about as dense. The other methods are such single points on r²SCAN's lowest structures, scaled to their own volume of Rh: PBEsol (480 eV, lengths × 0.9943) and RPBE (480 eV, lengths × 1.0142). Neighbours are an element's atoms up to 1.25 times as far as its nearest. A segregation energy is a form's energy less that of the guest's lowest form in the perfect crystal, so a negative one means that the interface binds it. Whether the guest would dissolve or precipitate isn't tested.", "known_errors": "In our tests on 6 cases at interfaces, twice the area moved the lowest segregation energy by 0.04 eV on average (8% of the mean size, and at most 0.11 eV), and the change in the work of separation by 0.07 eV on average (8% of the mean size, and at most 0.18 eV). Harder searches on other potentials found a form over 0.05 eV lower, in the bulk or at the interface, in none of 20 random cases, and on the faces in 4 of 20. None of those tests had a compound wire or SiO2. ", "lab_check": "Too few measurements could be compared to pass or fail our segregation energies at interfaces. Against the only one, a loosely measured enthalpy at Al's interface with Al₂O₃, r²SCAN bound the guest too weakly, by 57% of the measured size.", "clean_interface": {"method": "r²SCAN", "surface_cells_of_wire_and_partner": [16, 13], "angle_between_their_shortest_lattice_vectors_deg": 13.9, "wire_strain_percent": 0, "partner_principal_strains_percent": [-0.4, -0.4], "wire_thickness_A": 13.2, "partner_thickness_A": 9.4, "wire_atoms_in_a_full_layer": 16, "wire_atoms_added_at_the_interface": 0, "wires_outer_layers": [{"atoms": 16, "spacing_from_the_partners_first_layer_A": 2.15}], "pairs_across_the_interface": {"Rh-N": {"shortest_A": 3.32}, "Rh-Ti": {"shortest_A": 2.34, "within_3.62_A": {"pairs_per_nm2": 54.0, "mean_A": 2.91}}}, "work_of_separation_J_m2": 5.56, "work_of_parting_one_layer_within_the_wire_J_m2": 3.4, "found_by": "learned potentials' searches over translations and the number of the wire's atoms, with the lowest forms relaxed in r²SCAN. The orientation and termination were chosen, and the interface was kept sharp."}, "in_the_perfect_crystal": [{"form": "in place of Rh", "r²SCAN": {"site_without_the_guest": {"neighbours": "12 Rh at a mean 2.69 Å", "Voronoi_volume_A3": 13.7}, "guest_to_neighbours_A": {"Rh": [2.67, 2.67, 2.67, 2.67, 2.67, 2.67, 2.67, 2.67, 2.67, 2.67, 2.67, 2.67]}, "guest_Voronoi_volume_A3": 13.4, "largest_move_of_the_host_A": 0.02, "guest_Bader_charge_e": 0.26, "guest_Hirshfeld_moment_muB": 0.87}, "PBEsol": {"guest_Hirshfeld_moment_muB": 0.0}, "RPBE": {"guest_Hirshfeld_moment_muB": 0.0}}], "at_the_interface": [{"form": "in place of Rh, 1.2 Å from the plane", "such_places_per_nm2": 3.0, "r²SCAN": {"site_without_the_guest": {"neighbours": "1 Ti at a mean 2.34 Å and 9 Rh at a mean 2.68 Å", "Voronoi_volume_A3": 14.0}, "guest_to_neighbours_A": {"Ti": [2.35], "Rh": [2.55, 2.57, 2.58, 2.61, 2.63, 2.65, 2.66, 2.66, 2.68]}, "guest_Voronoi_volume_A3": 13.3, "largest_move_of_the_host_A": 0.12, "guest_Bader_charge_e": -0.1, "guest_Hirshfeld_moment_muB": 0.0, "segregation_energy_eV": -0.12}, "PBEsol": {"guest_Hirshfeld_moment_muB": 0.0}, "RPBE": {"guest_Hirshfeld_moment_muB": 0.0}}, {"form": "in place of Rh, 3.4 Å from the plane (the tightest site)", "such_places_per_nm2": 1.0, "r²SCAN": {"site_without_the_guest": {"neighbours": "12 Rh at a mean 2.68 Å", "Voronoi_volume_A3": 13.7}, "guest_to_neighbours_A": {"Rh": [2.61, 2.61, 2.61, 2.65, 2.65, 2.65, 2.68, 2.68, 2.68, 2.71, 2.71, 2.71]}, "guest_Voronoi_volume_A3": 13.3, "largest_move_of_the_host_A": 0.06, "guest_Bader_charge_e": 0.23, "guest_Hirshfeld_moment_muB": 0.66, "segregation_energy_eV": -0.12}}, {"form": "in place of Rh, 3.3 Å from the plane", "such_places_per_nm2": 3.0, "r²SCAN": {"site_without_the_guest": {"neighbours": "12 Rh at a mean 2.70 Å", "Voronoi_volume_A3": 13.9}, "guest_to_neighbours_A": {"Rh": [2.64, 2.65, 2.65, 2.65, 2.66, 2.67, 2.68, 2.68, 2.69, 2.7, 2.75, 2.78]}, "guest_Voronoi_volume_A3": 13.6, "largest_move_of_the_host_A": 0.03, "guest_Bader_charge_e": 0.25, "guest_Hirshfeld_moment_muB": 0.82, "segregation_energy_eV": -0.08}}, {"form": "in place of Rh, 3.4 Å from the plane", "such_places_per_nm2": 3.0, "r²SCAN": {"site_without_the_guest": {"neighbours": "12 Rh at a mean 2.70 Å", "Voronoi_volume_A3": 13.9}, "guest_to_neighbours_A": {"Rh": [2.61, 2.61, 2.63, 2.66, 2.66, 2.66, 2.68, 2.69, 2.7, 2.71, 2.74, 2.79]}, "guest_Voronoi_volume_A3": 13.6, "largest_move_of_the_host_A": 0.07, "guest_Bader_charge_e": 0.24, "guest_Hirshfeld_moment_muB": 0.76, "segregation_energy_eV": -0.08}}, {"form": "in place of Rh, 3.3 Å from the plane", "such_places_per_nm2": 3.0, "r²SCAN": {"site_without_the_guest": {"neighbours": "12 Rh at a mean 2.70 Å", "Voronoi_volume_A3": 13.9}, "guest_to_neighbours_A": {"Rh": [2.63, 2.65, 2.66, 2.66, 2.66, 2.66, 2.68, 2.68, 2.7, 2.7, 2.71, 2.74]}, "guest_Voronoi_volume_A3": 13.6, "largest_move_of_the_host_A": 0.05, "guest_Bader_charge_e": 0.24, "guest_Hirshfeld_moment_muB": 0.74, "segregation_energy_eV": -0.07}}, {"form": "in place of Rh, 3.3 Å from the plane", "such_places_per_nm2": 3.0, "r²SCAN": {"site_without_the_guest": {"neighbours": "12 Rh at a mean 2.71 Å", "Voronoi_volume_A3": 14.0}, "guest_to_neighbours_A": {"Rh": [2.64, 2.65, 2.66, 2.66, 2.66, 2.67, 2.68, 2.69, 2.69, 2.72, 2.76, 2.77]}, "guest_Voronoi_volume_A3": 13.7, "largest_move_of_the_host_A": 0.05, "guest_Bader_charge_e": 0.25, "guest_Hirshfeld_moment_muB": 0.82, "segregation_energy_eV": -0.04}}, {"form": "in place of Rh, 1.1 Å from the plane (the roomiest site)", "such_places_per_nm2": 3.0, "r²SCAN": {"site_without_the_guest": {"neighbours": "2 Ti at a mean 2.62 Å, 9 Rh at a mean 2.71 Å and 2 N at a mean 3.71 Å", "Voronoi_volume_A3": 14.2}, "guest_to_neighbours_A": {"Ti": [2.5, 2.83], "Rh": [2.57, 2.61, 2.63, 2.66, 2.68, 2.69, 2.69, 2.7, 2.82], "N": [3.43, 4.07]}, "guest_Voronoi_volume_A3": 13.9, "largest_move_of_the_host_A": 0.08, "guest_Bader_charge_e": -0.16, "guest_Hirshfeld_moment_muB": 0.0, "segregation_energy_eV": 0.09}}], "lowest_form": {"segregation_energy_eV": {"r²SCAN": -0.12, "PBEsol": -0.22, "RPBE": -0.13}, "agreement": "The methods agree on the sign. In r²SCAN, PBEsol and RPBE the interface binds the guest. They span 0.10 eV, or 45% of the largest."}, "cohesion": {"method": "The cell is parted between its two materials by 13 Å of vacuum, with a dipole correction, and relaxed. The change in the work of separation is the guest's energy on the faces less that in its lowest form at the interface (Rice and Wang's measure), so a positive one strengthens it and a negative one embrittles it. This is ideal brittle parting, with no plasticity, and it matters only as far as the guest gathers there. r²SCAN relaxed 5 of the potential's forms on the faces. The two materials stay joined at the cell's second interface.", "lab_check": "This sort missed its lab check, of the sign of a guest's effect on adhesion. With the guest in the lowest form that counted on either face, r²SCAN (in some cases r²SCAN+rVV10) had the right sign in 12 of 13 cases where it lowers a measured adhesion, and in 6 of 11 where it raises one (3 of 11 before we found values on oxides' faces unsound, and stopped counting them). With the guest kept on the wire's face those were 9 of 13 and 9 of 11. Most of the measurements are loose, and a bare face can be far more reactive than a real one.", "doubts": ["Some of these results are doubtful; see the notes after them."], "with_the_guest_on_the_face_of_the_wire": {"form": "in place of Rh, 2.1 Å beneath the outermost plane of the face of Rh", "r²SCAN": {"site_without_the_guest": {"neighbours": "12 Rh at a mean 2.68 Å", "Voronoi_volume_A3": 13.6}, "guest_to_neighbours_A": {"Rh": [2.59, 2.59, 2.6, 2.66, 2.67, 2.67, 2.68, 2.68, 2.68, 2.68, 2.68, 2.68]}, "guest_Voronoi_volume_A3": 13.2, "largest_move_of_the_host_A": 0.05, "guest_Bader_charge_e": 0.33, "guest_Hirshfeld_moment_muB": 1.0, "change_in_work_function_eV": -0.02, "segregation_energy_eV": -0.2}, "PBEsol": {"guest_Hirshfeld_moment_muB": 0.01}, "RPBE": {"guest_Hirshfeld_moment_muB": 0.59}, "change_in_work_of_separation_eV_per_guest": {"r²SCAN": -0.07, "PBEsol": 0.1, "RPBE": 0.05}, "on_another_form": "In PBEsol the change is that of another of r²SCAN's forms there, which lies lower in that method."}, "with_the_guest_on_the_face_of_the_other_material": {"form": "added, 1.7 Å beyond the outermost plane of the face of TiN", "r²SCAN": {"guest_to_neighbours_A": {"Ti": [2.42, 2.42, 2.42]}, "largest_move_of_the_host_A": 0.03, "guest_Bader_charge_e": -0.92, "guest_Hirshfeld_moment_muB": 0.57, "change_in_work_function_eV": -0.21}, "PBEsol": {"guest_Hirshfeld_moment_muB": 0.19}, "RPBE": {"guest_Hirshfeld_moment_muB": 0.39}}, "notes_on_the_results": {"doubts": ["In r²SCAN, PBEsol and RPBE, on the faces, the cell without the guest is magnetic, and the guest can change its moments.", "The clean Rh parts more easily within itself, so this isn't where the joint would break, and its own atoms may also gain by staying on the other face."]}}, "structure": {"about": "The lowest form at the interface, relaxed in r²SCAN, in Å, from the guest outwards. The interface is normal to z.", "cell": [[10.749, 0.0, 0.0], [-5.375, 9.309, 0.0], [5.375, -3.103, 22.64]], "atoms": "Ni 0.00 0.00 0.00; Ti 0.32 0.33 2.31; Rh -0.01 -1.54 -2.03; Rh 1.36 0.77 -2.05; Rh -1.32 0.81 -2.07; Rh -1.19 2.32 0.15; Rh -2.63 0.13 0.15; Rh 1.29 -2.31 0.25; Rh 2.64 -0.03 0.24; Rh -1.40 -2.25 0.24; Rh 1.43 2.26 0.22; Ti -0.51 -2.60 2.39; Ti -2.63 -0.53 2.38; Rh -2.71 -1.49 -2.03; Rh 2.70 -1.55 -2.02; N -0.93 -0.90 3.50; Rh 0.06 3.14 -2.04; Ti 2.38 -1.84 2.38; Ti -1.88 2.45 2.38; N -0.16 1.97 3.51; N 1.93 -0.17 3.54; Ti 3.19 1.03 2.37; Ti 1.07 3.19 2.37; Rh -1.34 -0.76 -4.22; Rh 1.35 -0.77 -4.22; Rh 0.02 1.57 -4.23; Rh -1.35 -3.84 -2.00; Rh 1.37 -3.85 -2.00; Rh 4.04 0.79 -2.00; Rh -2.63 3.15 -2.02; Rh -4.03 0.83 -2.03; Rh -4.03 -2.20 0.25; Rh 2.72 3.12 -2.01; Rh -0.01 -4.60 0.29; Rh -3.95 2.45 0.25; Rh 4.05 -2.30 0.28; N -3.04 1.20 3.53; N 1.14 -3.06 3.57; Ti -1.37 0.76 4.72; Ti 0.70 -1.38 4.74; Ti 1.51 1.49 4.74; Rh 0.01 -3.09 -4.21; N 2.74 2.69 3.54; Rh -2.68 1.58 -4.22; Rh 2.70 1.57 -4.21; Rh -5.36 0.10 0.26; Rh 2.78 -4.63 0.26; N -1.77 -3.77 3.55; Ti 1.49 -4.72 2.38; Ti -4.71 1.69 2.38; Ti -2.19 -2.10 4.75; Rh -2.68 -3.08 -4.21; N 4.00 -2.34 3.60; N -2.22 4.11 3.57; Rh 2.70 -3.09 -4.21; Ti 5.24 -1.18 2.39; Rh 4.03 -0.76 -4.21; Rh -4.04 -0.74 -4.21; Rh -1.32 3.91 -4.21; Rh 1.37 3.91 -4.21; Rh 5.37 -1.51 -2.02; Rh 4.07 -3.84 -2.02; Ti 3.57 -0.67 4.76; N 0.28 0.29 5.99; Ti -0.55 3.63 4.75; N 4.81 0.51 3.57; Ti 4.38 -3.99 2.39; Rh 0.00 0.01 -6.39; Ti -0.12 -4.26 4.78; Ti -4.28 0.04 4.76; Rh -5.35 3.15 -2.00; Ti 2.77 -3.54 4.77; N -2.61 -0.43 6.00; N -0.53 -2.57 6.00; Ti -3.45 2.90 4.76; N -1.79 2.43 5.99; N 2.35 -1.86 6.02; Ti 4.40 2.19 4.77; N 3.16 1.01 6.01; N 1.10 3.16 6.00; Rh -2.70 0.02 -6.39; Rh -1.36 -2.32 -6.39; Rh -1.33 2.35 -6.39; Rh 1.34 -2.31 -6.40; Rh 1.36 2.33 -6.40; Rh 2.70 0.01 -6.40; Rh -5.37 1.58 -4.20; Rh -4.02 3.90 -4.20; N -5.10 3.37 3.55; Rh -6.66 2.38 0.29; Rh 5.48 -4.63 0.25; Ti -0.95 -0.90 7.25; Rh 5.39 -3.07 -4.21; Ti -0.13 1.97 7.25; Ti 1.93 -0.19 7.27; N 1.53 -4.73 6.02; N -4.69 1.71 6.01; Rh -4.03 2.36 -6.39; Ti 5.65 -2.81 4.77; Rh -4.04 -2.32 -6.40; Rh 4.03 -2.31 -6.41; Rh 0.00 4.67 -6.40; N 6.89 -1.65 3.58; Ti -3.02 1.24 7.25; Ti 1.12 -3.06 7.27; Rh 6.73 -3.83 -2.01; N 5.24 -1.14 6.03; Ti -6.75 3.86 2.40; Ti 2.75 2.69 7.25; N 6.05 -4.47 3.58; Ti -1.77 -3.76 7.25; Rh -5.37 0.02 -6.40; Rh -2.68 4.68 -6.40; Ti 7.31 -3.34 2.37; N 4.42 -4.01 6.03; N -1.36 0.77 8.43; N 0.69 -1.39 8.46; Ti 4.01 -2.33 7.30; Rh -1.35 0.78 -8.53; N 1.50 1.49 8.45; Rh 1.36 0.75 -8.57; Rh -0.05 -1.57 -8.58; Ti 4.82 0.53 7.27; Rh -6.71 3.90 -4.20; N -2.18 -2.07 8.45; Rh 0.03 3.09 -8.58; Rh -2.74 -1.55 -8.57; Rh 2.67 -1.56 -8.61; N 3.56 -0.67 8.50; Rh 8.09 -4.65 0.28; Ti -5.09 3.38 7.25; N -0.11 -4.26 8.47; Ti 3.19 -5.21 7.27; Rh -4.04 0.83 -8.58; Rh -2.68 3.15 -8.57; Rh -6.71 2.34 -6.40; N -3.42 2.90 8.45; Rh -5.37 4.68 -6.40; N 2.80 -3.55 8.50; Ti 0.25 0.28 9.64; N 4.40 2.20 8.47; Ti -2.60 -0.38 9.64; Ti -0.57 -2.60 9.65; N 7.32 -3.28 6.02; Ti -1.75 2.42 9.64; Ti 2.28 -1.91 9.65; Ti 6.90 -1.61 7.27; Ti 3.14 1.01 9.65; Ti 1.15 3.15 9.65; Rh -1.33 5.44 -8.61; Rh -5.39 -1.53 -8.61; Ti 7.72 -4.95 4.77; Ti 6.08 -4.47 7.27; N 5.67 -2.77 8.50; Rh -5.38 3.14 -8.59; N 6.49 0.08 8.46; Rh 0.00 1.46 -10.74; Rh -1.45 -0.75 -10.74; Ti 1.55 -4.76 9.65; Ti -4.68 1.76 9.65; Rh -6.71 0.80 -8.60; Rh -4.06 5.44 -8.61; Rh 1.27 -0.87 -10.85; Ti 5.24 -1.04 9.65; Rh -2.64 1.61 -10.74; N 4.86 -5.68 8.46; Rh 2.69 1.47 -10.87; Rh -0.10 -3.10 -10.87; Rh -8.06 4.66 -6.40; Ti 4.51 -4.04 9.65; Rh 1.35 3.80 -10.87; Rh -1.26 3.88 -10.85; Rh -4.11 -0.69 -10.85; Rh 3.98 -0.80 -10.90; Rh -2.78 -3.09 -10.87; Rh 2.70 -3.13 -10.90; Rh -8.04 3.10 -8.59; Rh -6.75 5.43 -8.59; Rh -5.35 1.61 -10.87; Rh -4.00 3.93 -10.87; N 9.38 -5.44 6.01; N 7.74 -4.93 8.47; Rh 5.35 -3.07 -10.90; Ti 7.34 -3.25 9.65; Rh -6.74 3.88 -10.89; Rh -9.41 5.42 -8.60; Ti 9.38 -5.44 9.63"}, "run_times": ["relaxations with the learned potential PET-MAD, which propose the guest's sites, 3 runs (108 to 187 atoms): 131 to 143 s each on 16 vCPUs (AMD EPYC, Intel Xeon).", "r²SCAN relaxation (108 atoms): 135 s on 8 vCPUs (AMD EPYC).", "r²SCAN relaxation, 10 runs (108 to 187 atoms): 235 to 1,060 s each on 16 vCPUs (AMD EPYC, Intel Xeon).", "r²SCAN single point, with a search for lower electronic states, in the DFT code, 3 runs (108 to 187 atoms): 35 to 129 s each on one H200.", "r²SCAN single point, with a search for lower electronic states, in the DFT code (108 atoms): 648 s on 16 vCPUs (Intel Xeon).", "PBEsol stresses of the perfect crystal, for its lattice, in the DFT code (1 atoms): 6 s on 16 vCPUs (AMD EPYC).", "PBEsol single point, with a search for lower electronic states, in the DFT code (108 atoms): 314 s on 16 vCPUs (AMD EPYC).", "PBEsol single point, with a search for lower electronic states, in the DFT code, 5 runs (108 to 188 atoms): 25 to 87 s each on one H100.", "RPBE stresses of the perfect crystal, for its lattice, in the DFT code (1 atoms): 5 s on 16 vCPUs (AMD EPYC).", "RPBE single point, with a search for lower electronic states, in the DFT code (108 atoms): 574 s on 16 vCPUs (AMD EPYC).", "RPBE single point, with a search for lower electronic states, in the DFT code, 2 runs (108 to 187 atoms): 24 to 74 s each on one H200.", "r²SCAN relaxation (187 atoms): 13 s on one H200.", "r²SCAN single point, with a search for lower electronic states, in the DFT code, 6 runs (187 atoms): 753 to 4,356 s each on 32 vCPUs (AMD EPYC, Intel Xeon).", "r²SCAN single point, with a search for lower electronic states, in the DFT code, in which at least one calculation stopped for want of memory: 135 s on 32 vCPUs (AMD EPYC).", "r²SCAN single point, with a search for lower electronic states, in the DFT code, 4 runs (187 to 188 atoms): 86 to 117 s each on one H100.", "PBEsol single point, with a search for lower electronic states, in the DFT code, 2 runs (187 atoms): 68 to 77 s each on one H200.", "RPBE single point, with a search for lower electronic states, in the DFT code, 5 runs (187 to 188 atoms): 47 to 75 s each on one H100.", "r²SCAN relaxation, 7 runs (187 to 188 atoms): 36 to 70 s each on one H100."]}